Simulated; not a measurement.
{"formula": "TlCeS2", "space_group": "R-3m", "property": "electric field gradients and quadrupole couplings", "method": {"name": "r²SCAN+rVV10", "program": "dft", "known_error": "In our tests on 74 crystals, none a known magnet or with a U, 83 quadrupole couplings lay typically 10% from the measured ones, but small ones can be far off, and in four salts with nearly degenerate d orbitals Fe's Mössbauer splittings were mostly 1.6 to 3 times too large."}, "notes": ["The gradients are for atoms at rest. Vzz is the tensor's principal value of largest size. A coupling is the size of eQVzz/h, for the isotope's tabulated quadrupole moment Q (Stone, IAEA, INDC(NDS)-0833, 2021).", "Spin–orbit coupling is left out, which can move the gradients at and beside Tl and Ce. In our tests it moved some heavy elements' by next to nothing, and Bi's in Bi₂Se₃ by over half.", "We haven't compared a gradient at Tl with measurement, so the known error doesn't cover it.", "The gradients are those of the magnetic state, whose order, uneven filling of the orbitals or slight distortion can give a site a gradient or an asymmetry that the structure's symmetry forbids. Where it makes a site's atoms differ, the largest is given. An NQR line leaves out the hyperfine field of that order, which would split it.", "The remaining notes are on the crystal's structure and ground state.", "r²SCAN leaves the 4f electron of trivalent Ce at the Fermi level, which can make an insulator a metal. A partly filled 4f shell has several states in r²SCAN, and a calculation can end in one that is up to 0.1 eV per atom above the lowest.", "With spin–orbit coupling a gap in r²SCAN+rVV10 is usually too narrow, so it needn't be nearer the real one than the gap without.", "r²SCAN+rVV10 can choose the wrong magnetic order, or give one to a crystal that really has none."], "caution": "The crystal's structure or ground state is in some doubt; see the notes after the results.", "structure": {"cell": {"a": 4.197, "c": 22.131}, "sites": [["Tl", "3a", 0, 0, 0], ["Ce", "3b", 0, 0, 0.5], ["S", "6c", 0, 0, 0.2355]], "relaxed_in": "r²SCAN+rVV10", "starting_structure": "a calculated one from the Open Quantum Materials Database"}, "values": {"sites": {"Tl": {"Vzz_1e21_V_per_m2": -5.71, "asymmetry": 0.0}, "Ce": {"Vzz_1e21_V_per_m2": null}, "S": {"Vzz_1e21_V_per_m2": 1.25, "asymmetry": 0.0, "Vzz_axis": "along c", "isotope": "33S", "quadrupole_coupling_size_MHz": 2.09, "highest_NQR_line_MHz": 1.05}}}, "ground_state": {"method": "r²SCAN+rVV10", "program": "dft", "energy_above_hull_meV_per_atom": 0, "magnetic_order": "ferromagnetic", "kind_of_order_is_decided_in_this_method": false}, "notes_on_the_results": {"notes": ["In 10²¹ V/m², Vzz comes out as +4.54 (asymmetry 0.00) at Ce. That isn't given as a value, since the f shell may be partly filled, and this calculation can't be relied on for which of its orbitals are filled.", "By Löwdin's projections, S's p orbital along the axis of Vzz holds 1.55 electrons, and the two across it 1.58 each on average. These counts move charge from anions to cations, so they compare only between sites with like neighbours, and to about 0.03 electron. In our tests an imbalance of under 0.2 electron followed the gradient poorly.", "The remaining notes are on the crystal's structure and ground state.", "The magnetic order is undecided, since the lowest states are too close to rank with confidence.", "Beside the open 4f shell of trivalent Ce, the gap in r²SCAN+rVV10 usually opens at the 4f levels, and one of this size was typically a third of HSE06's in our tests."]}, "run_times": {"this_property": ["r²SCAN+rVV10 single point with electric field gradients (4 atoms, 392 k-points, spin-polarised): 64 s on 4 vCPUs (Intel Xeon).", "r²SCAN+rVV10 single point (4 atoms, 392 k-points, spin-polarised): 46 s on 4 vCPUs (Intel Xeon).", "Together these used 7.3 vCPU-minutes."]}}